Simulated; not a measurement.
{"material": "ZrNi₂Si₂ on GaSb(110)", "family": "metallic compounds on III–V and II–VI semiconductors", "design": {"semiconductor": "GaSb", "face": "(110)", "contact": "ZrNi2Si2"}, "name": "ZrNi₂Si₂ on GaSb(110)", "semiconductor": "GaSb", "semiconductor_face": "(110)", "contact": "ZrNi2Si2", "contact_structure": "relaxed from COD 1530965", "contact_space_group": "I4/mmm", "spin": "none, so any magnetic order is left out", "terminating_element": null, "segregated_element": null, "method": "Periodic cells of alternating semiconductor and contact, each with two interfaces and its own orientation of the contact, which takes the strain. The learned potential PET-MAD chose each cell's endings and arrangement. Our DFT code then relaxed all but the semiconductor's middle in r²SCAN (PAW, 480 eV). A barrier joins r²SCAN's Fermi level to the bulk's HSE06 band edges through the electrostatic potential in that middle, with spin–orbit coupling in the valence edge. It and the interface energy are means of the cell's two interfaces. The interface energy is against the bulk semiconductor and the strained contact, whose strain energy is the learned potential's, at the chemical potentials given, which are in the middle of any range that is left free, and against the pure element for any added atoms. That with no reservoir has each cell at the potentials that favour it least, of those that the two crystals allow. A relaxation has settled once its forces are under 0.12 eV/Å and the next step promises under 0.03 eV, or once they are under 0.35 eV/Å and two steps have gained under 0.03 eV.", "check_against_measurements": {"summary": "This method failed its comparison with measurements on such contacts. Against 47 published barriers of cleanly laid contacts on III–V crystals, nearly all pure metals and two on an antimony-covered face, it was 0.30 eV off (root mean square), and 0.19 eV too low on average. The difference between two contacts on one crystal was 0.22 eV off, which is worse than the 0.17 eV of predicting none, though the difference between two semiconductors under one metal did beat that. These compounds, the ordered alloys and interface energies are unchecked. So these values are this method's, and aren't known to be a real contact's.", "properties": {}}, "notes": ["every interface is clean and at 0 K; the search lets the outer 3 to 4 Å of each crystal mix, which for a reactive metal can take up most or all of the contact, as that may be only 11 Å thick", "the search is short and can miss the lowest arrangement, and the barriers have no image lowering or band bending", "the k-mesh is shifted to leave out the zone's centre, so states at a band's very edge aren't sampled; a negative barrier means that the Fermi level lies in the band, and its size is rough", "VASP supplied the band edges' small steps from the k-mesh to the true extrema, and the spin–orbit shift"], "electron_barrier_eV": 0.37, "hole_barrier_eV": 0.17, "hse06_band_gap_eV": 0.54, "interface_energy_J_per_m2": 1.1, "interface_energy_with_no_reservoir_J_per_m2": 2.47, "values_are": "means over the cells", "cells_without_a_result": 0, "barrier_standard_error_eV": 0.1, "barrier_standard_error_is": "from the 0.14 eV by which such a contact's cells usually scatter", "chemical_potentials_against_the_elements_eV": {"Ga": -0.23, "Sb": -0.23, "Zr": -1.41, "Ni": -0.71, "Si": -0.71}, "cells": [{"contact_face": "(101)", "contact_strains_percent": [2.7, 0.1], "area_angstrom2": 79.8, "formula": "Ga36Ni26Sb38Si24Zr16", "electron_barrier_eV": 0.33, "hole_barrier_eV": 0.21, "interface_energy_J_per_m2": 1.07, "rough_electron_barriers_at_the_semiconductors_upper_and_lower_faces_from_the_field_in_its_middle_eV": [0.26, 0.39], "k_mesh": [4, 4, 1], "largest_force_eV_per_angstrom": 0.062, "relaxation_settled": true, "thickest_mixed_layer_angstrom": 0.0, "contact_atoms": 66, "contact_atoms_over_3.6_angstrom_from_the_semiconductors": 43, "structure_from_the_learned_potential": {"lattice_angstrom": [[4.336, 6.132, 0.0], [-8.672, 6.132, 0.0], [0.589, -3.777, 38.468]], "species": ["Si", "Si", "Si", "Si", "Si", "Si", "Si", "Si", "Ni", "Ni", "Ni", "Ni", "Zr", "Zr", "Zr", "Zr", "Ni", "Ni", "Ga", "Sb", "Ga", "Sb", "Sb", "Sb", "Ga", "Sb", "Sb", "Ga", "Ga", "Ga", "Sb", "Sb", "Ga", "Ga", "Sb", "Sb", "Ga", "Sb", "Sb", "Sb", "Ga", "Ga", "Ga", "Sb", "Sb", "Sb", "Ga", "Ga", "Ga", "Sb", "Sb", "Sb", "Ga", "Ga", "Ga", "Sb", "Sb", "Sb", "Ga", "Ga", "Ga", "Sb", "Sb", "Sb", "Ga", "Ga", "Ga", "Sb", "Sb", "Sb", "Ga", "Ga", "Ga", "Sb", "Sb", "Ga", "Ga", "Ga", "Sb", "Ga", "Sb", "Ga", "Sb", "Ga", "Sb", "Sb", "Sb", "Sb", "Ga", "Sb", "Ga", "Ga", "Zr", "Zr", "Zr", "Zr", "Ni", "Ni", "Ni", "Ni", "Si", "Si", "Si", "Si", "Si", "Si", "Si", "Si", "Ni", "Ni", "Ni", "Ni", "Zr", "Zr", "Zr", "Zr", "Ni", "Ni", "Ni", "Ni", "Si", "Si", "Si", "Si", "Si", "Si", "Si", "Si", "Ni", "Ni", "Ni", "Ni", "Zr", "Zr", "Zr", "Zr", "Ni", "Ni", "Ni", "Ni"], "cartesian_positions_angstrom": [[3.923, 5.66, -16.358], [-1.489, 7.184, -16.341], [1.75, 2.622, -16.287], [-3.617, 4.136, -16.283], [-2.927, 10.531, -15.57], [-5.093, 7.459, -15.519], [0.3, 5.952, -15.373], [-1.821, 2.866, -15.328], [2.367, 6.781, -15.142], [0.206, 3.753, -15.047], [-3.027, 8.314, -15.071], [-5.185, 5.242, -15.021], [-7.634, 6.878, -14.321], [-0.184, 8.518, -14.297], [-5.431, 9.974, -14.279], [-2.251, 5.491, -14.212], [-2.494, 10.189, -13.437], [-4.545, 7.257, -13.36], [0.564, 4.555, -12.832], [2.676, 6.494, -12.707], [-4.886, 5.079, -12.565], [-2.38, 7.95, -12.313], [-2.662, 3.218, -12.256], [-6.414, 8.111, -11.982], [-3.611, 11.55, -11.928], [0.052, 4.755, -9.943], [-4.515, 4.639, -9.806], [-2.177, 9.016, -9.73], [2.13, 3.168, -9.636], [-2.171, 3.381, -9.626], [-4.252, 10.66, -9.564], [-2.163, 1.589, -7.648], [0.053, 6.122, -7.635], [-4.376, 6.124, -7.594], [-6.5, 7.684, -7.56], [-2.159, 7.565, -7.551], [0.008, 0.067, -7.536], [-4.336, 4.599, -5.42], [-4.336, 10.731, -5.42], [0.0, 4.599, -5.42], [-2.168, 9.198, -5.42], [-6.504, 9.198, -5.42], [-2.168, 3.066, -5.42], [-2.168, 7.665, -3.252], [-6.504, 7.665, -3.252], [-2.168, 1.533, -3.252], [-4.336, 6.132, -3.252], [-4.336, 12.264, -3.252], [0.0, 6.132, -3.252], [-4.336, 4.599, -1.084], [-4.336, 10.731, -1.084], [0.0, 4.599, -1.084], [-2.168, 9.198, -1.084], [-6.504, 9.198, -1.084], [-2.168, 3.066, -1.084], [-2.168, 7.665, 1.084], [-6.504, 7.665, 1.084], [-2.168, 1.533, 1.084], [-4.336, 6.132, 1.084], [4.336, 6.132, 1.084], [0.0, 6.132, 1.084], [-4.336, 4.599, 3.252], [-4.336, 10.731, 3.252], [0.0, 4.599, 3.252], [-2.168, 9.198, 3.252], [-6.504, 9.198, 3.252], [-2.168, 3.066, 3.252], [-2.168, 7.665, 5.42], [-6.504, 7.665, 5.42], [-2.168, 1.533, 5.42], [-4.336, 6.132, 5.42], [4.336, 6.132, 5.42], [0.0, 6.132, 5.42], [-4.342, 10.637, 7.489], [-0.035, 4.572, 7.557], [-2.21, 3.091, 7.561], [2.119, 3.042, 7.589], [-2.109, 9.189, 7.645], [-4.328, 4.682, 7.698], [-4.265, 12.153, 9.611], [2.183, 7.543, 9.61], [-0.035, 6.09, 9.693], [-6.589, 7.709, 9.794], [-4.306, 6.36, 9.847], [-2.069, 7.797, 9.949], [-4.159, 10.406, 11.657], [-3.02, 2.759, 11.947], [0.287, 4.852, 12.072], [-6.67, 8.928, 12.248], [-4.543, 5.496, 12.378], [-1.558, 8.961, 12.471], [2.941, 5.985, 12.937], [-6.988, 5.348, 14.034], [-4.674, 8.445, 14.069], [0.604, 7.004, 14.116], [-1.537, 3.922, 14.138], [1.458, 4.106, 14.742], [-1.806, 8.682, 14.787], [-3.96, 5.623, 14.811], [-0.717, 0.966, 14.89], [-7.358, 8.007, 14.976], [-1.921, 6.476, 15.122], [-4.09, 3.406, 15.199], [-5.173, 11.004, 15.268], [-5.574, 6.73, 16.048], [-0.104, 5.184, 16.09], [-3.35, 9.761, 16.098], [-2.271, 2.121, 16.106], [-0.142, 2.918, 16.463], [-3.443, 7.518, 16.484], [-5.625, 4.484, 16.487], [1.966, 6.007, 16.536], [-5.932, 9.262, 17.383], [-0.505, 7.751, 17.391], [-8.084, 6.216, 17.393], [-2.667, 4.694, 17.389], [-5.112, 6.409, 18.239], [0.337, 4.858, 18.26], [-2.924, 9.464, 18.268], [-1.832, 1.793, 18.276], [-3.037, 7.236, 18.697], [2.394, 5.701, 18.727], [-5.203, 4.183, 18.696], [0.227, 2.636, 18.698], [-1.222, 5.966, 19.503], [-4.479, 10.562, 19.525], [-3.397, 2.894, 19.503], [-6.654, 7.494, 19.526], [-4.59, 8.334, 19.947], [0.844, 6.797, 19.985], [-6.751, 5.268, 19.985], [-1.331, 3.735, 19.947], [1.666, 3.921, 20.856], [-1.594, 8.531, 20.809], [-0.506, 0.855, 20.846], [-3.768, 5.449, 20.803], [-6.251, 7.205, 21.737], [-0.774, 5.654, 21.701], [-4.068, 10.283, 21.747], [-2.965, 2.584, 21.707]]}, "structure_relaxed_in_r2scan": {"lattice_angstrom": [[4.336, 6.132, 0.0], [-8.672, 6.132, 0.0], [0.592, -3.777, 38.454]], "species": ["Si", "Si", "Si", "Si", "Si", "Si", "Si", "Si", "Ni", "Ni", "Ni", "Ni", "Zr", "Zr", "Zr", "Zr", "Ni", "Ni", "Ga", "Sb", "Ga", "Sb", "Sb", "Sb", "Ga", "Sb", "Sb", "Ga", "Ga", "Ga", "Sb", "Sb", "Ga", "Ga", "Sb", "Sb", "Ga", "Sb", "Sb", "Sb", "Ga", "Ga", "Ga", "Sb", "Sb", "Sb", "Ga", "Ga", "Ga", "Sb", "Sb", "Sb", "Ga", "Ga", "Ga", "Sb", "Sb", "Sb", "Ga", "Ga", "Ga", "Sb", "Sb", "Sb", "Ga", "Ga", "Ga", "Sb", "Sb", "Sb", "Ga", "Ga", "Ga", "Sb", "Sb", "Ga", "Ga", "Ga", "Sb", "Ga", "Sb", "Ga", "Sb", "Ga", "Sb", "Sb", "Sb", "Sb", "Ga", "Sb", "Ga", "Ga", "Zr", "Zr", "Zr", "Zr", "Ni", "Ni", "Ni", "Ni", "Si", "Si", "Si", "Si", "Si", "Si", "Si", "Si", "Ni", "Ni", "Ni", "Ni", "Zr", "Zr", "Zr", "Zr", "Ni", "Ni", "Ni", "Ni", "Si", "Si", "Si", "Si", "Si", "Si", "Si", "Si", "Ni", "Ni", "Ni", "Ni", "Zr", "Zr", "Zr", "Zr", "Ni", "Ni", "Ni", "Ni"], "cartesian_positions_angstrom": [[3.922, 5.659, -16.363], [-1.491, 7.19, -16.334], [1.744, 2.62, -16.271], [-3.641, 4.145, -16.312], [-2.925, 10.532, -15.552], [-5.1, 7.46, -15.502], [0.309, 5.969, -15.374], [-1.852, 2.87, -15.37], [2.38, 6.785, -15.137], [0.192, 3.763, -15.028], [-3.037, 8.324, -15.081], [-5.182, 5.243, -15.016], [-7.628, 6.841, -14.317], [-0.172, 8.539, -14.293], [-5.438, 9.979, -14.279], [-2.272, 5.479, -14.246], [-2.507, 10.167, -13.42], [-4.506, 7.278, -13.356], [0.48, 4.631, -12.791], [2.646, 6.474, -12.693], [-4.921, 5.108, -12.545], [-2.322, 7.904, -12.302], [-2.613, 3.214, -12.24], [-6.421, 8.111, -11.99], [-3.564, 11.57, -11.89], [0.059, 4.756, -9.917], [-4.517, 4.63, -9.798], [-2.166, 8.969, -9.748], [2.137, 3.163, -9.626], [-2.169, 3.368, -9.606], [-4.241, 10.646, -9.555], [-2.158, 1.579, -7.633], [0.048, 6.132, -7.615], [-4.379, 6.12, -7.588], [-6.499, 7.682, -7.55], [-2.163, 7.565, -7.54], [0.013, 0.055, -7.534], [-4.336, 4.599, -5.42], [-4.336, 10.731, -5.42], [0.0, 4.599, -5.42], [-2.168, 9.198, -5.42], [-6.504, 9.198, -5.42], [-2.168, 3.066, -5.42], [-2.168, 7.665, -3.252], [-6.504, 7.665, -3.252], [-2.168, 1.533, -3.252], [-4.336, 6.132, -3.252], [-4.336, 12.264, -3.252], [0.0, 6.132, -3.252], [-4.336, 4.599, -1.084], [-4.336, 10.731, -1.084], [0.0, 4.599, -1.084], [-2.168, 9.198, -1.084], [-6.504, 9.198, -1.084], [-2.168, 3.066, -1.084], [-2.168, 7.665, 1.084], [-6.504, 7.665, 1.084], [-2.168, 1.533, 1.084], [-4.336, 6.132, 1.084], [4.336, 6.132, 1.084], [0.0, 6.132, 1.084], [-4.336, 4.599, 3.252], [-4.336, 10.731, 3.252], [0.0, 4.599, 3.252], [-2.168, 9.198, 3.252], [-6.504, 9.198, 3.252], [-2.168, 3.066, 3.252], [-2.168, 7.665, 5.42], [-6.504, 7.665, 5.42], [-2.168, 1.533, 5.42], [-4.336, 6.132, 5.42], [4.336, 6.132, 5.42], [0.0, 6.132, 5.42], [-4.339, 10.651, 7.5], [-0.036, 4.574, 7.552], [-2.217, 3.102, 7.544], [2.121, 3.049, 7.583], [-2.109, 9.184, 7.65], [-4.334, 4.691, 7.691], [-4.269, 12.177, 9.617], [2.166, 7.548, 9.585], [-0.031, 6.083, 9.701], [-6.581, 7.726, 9.791], [-4.296, 6.355, 9.843], [-2.066, 7.799, 9.954], [-4.168, 10.421, 11.645], [-3.011, 2.753, 11.938], [0.272, 4.858, 12.091], [-6.645, 8.95, 12.218], [-4.602, 5.575, 12.394], [-1.492, 8.944, 12.462], [2.944, 6.021, 12.899], [-6.998, 5.335, 14.043], [-4.676, 8.429, 14.078], [0.607, 7.007, 14.128], [-1.56, 3.914, 14.138], [1.473, 4.071, 14.733], [-1.777, 8.671, 14.772], [-3.945, 5.596, 14.812], [-0.71, 0.956, 14.881], [-7.335, 7.974, 15.022], [-1.916, 6.464, 15.128], [-4.072, 3.391, 15.214], [-5.171, 10.993, 15.241], [-5.562, 6.709, 16.059], [-0.09, 5.168, 16.085], [-3.343, 9.738, 16.09], [-2.266, 2.101, 16.118], [-0.141, 2.913, 16.447], [-3.441, 7.504, 16.466], [-5.63, 4.469, 16.47], [1.979, 5.984, 16.525], [-5.944, 9.263, 17.379], [-0.522, 7.75, 17.367], [-8.09, 6.209, 17.385], [-2.673, 4.692, 17.373], [-5.117, 6.395, 18.238], [0.333, 4.852, 18.253], [-2.937, 9.466, 18.264], [-1.836, 1.787, 18.283], [-3.044, 7.233, 18.676], [2.384, 5.698, 18.718], [-5.213, 4.179, 18.679], [0.218, 2.637, 18.682], [-1.224, 5.958, 19.492], [-4.475, 10.56, 19.528], [-3.401, 2.892, 19.498], [-6.651, 7.487, 19.518], [-4.587, 8.329, 19.935], [0.829, 6.8, 19.969], [-6.748, 5.268, 19.993], [-1.339, 3.734, 19.943], [1.681, 3.908, 20.864], [-1.598, 8.528, 20.798], [-0.487, 0.846, 20.866], [-3.779, 5.452, 20.801], [-6.251, 7.203, 21.73], [-0.786, 5.656, 21.694], [-4.062, 10.281, 21.747], [-2.981, 2.603, 21.702]]}}, {"contact_face": "(001)", "contact_strains_percent": [0.1, -5.6], "area_angstrom2": 79.8, "formula": "Ga35Ni36Sb35Si36Zr24", "electron_barrier_eV": 0.41, "hole_barrier_eV": 0.13, "interface_energy_J_per_m2": 1.12, "k_mesh": [4, 4, 1], "largest_force_eV_per_angstrom": 0.093, "relaxation_settled": true, "thickest_mixed_layer_angstrom": 0.0, "contact_atoms": 96, "contact_atoms_over_3.6_angstrom_from_the_semiconductors": 74, "structure_from_the_learned_potential": {"lattice_angstrom": [[4.336, 6.132, 0.0], [-8.672, 6.132, 0.0], [-1.089, 3.146, 41.404]], "species": ["Ni", "Ni", "Ni", "Ni", "Ni", "Ni", "Ni", "Ni", "Ni", "Ni", "Ni", "Ni", "Si", "Si", "Si", "Si", "Si", "Si", "Zr", "Zr", "Zr", "Zr", "Zr", "Zr", "Ga", "Sb", "Sb", "Sb", "Ga", "Sb", "Sb", "Ga", "Ga", "Ga", "Sb", "Sb", "Ga", "Ga", "Sb", "Sb", "Sb", "Sb", "Ga", "Ga", "Ga", "Sb", "Sb", "Sb", "Ga", "Ga", "Ga", "Sb", "Sb", "Sb", "Ga", "Ga", "Ga", "Sb", "Sb", "Sb", "Ga", "Ga", "Ga", "Sb", "Sb", "Sb", "Ga", "Ga", "Ga", "Sb", "Sb", "Sb", "Ga", "Ga", "Ga", "Ga", "Sb", "Sb", "Ga", "Sb", "Ga", "Ga", "Sb", "Ga", "Ga", "Sb", "Sb", "Sb", "Ga", "Sb", "Sb", "Ga", "Ga", "Ga", "Zr", "Zr", "Zr", "Zr", "Zr", "Zr", "Si", "Si", "Si", "Si", "Si", "Si", "Ni", "Ni", "Ni", "Ni", "Ni", "Ni", "Ni", "Ni", "Ni", "Ni", "Ni", "Ni", "Si", "Si", "Si", "Si", "Si", "Si", "Zr", "Zr", "Zr", "Zr", "Zr", "Zr", "Si", "Si", "Si", "Si", "Si", "Si", "Ni", "Ni", "Ni", "Ni", "Ni", "Ni", "Ni", "Ni", "Ni", "Ni", "Ni", "Ni", "Si", "Si", "Si", "Si", "Si", "Si", "Zr", "Zr", "Zr", "Zr", "Zr", "Zr", "Si", "Si", "Si", "Si", "Si", "Si"], "cartesian_positions_angstrom": [[-4.003, 7.084, -15.045], [0.996, 8.156, -15.023], [1.722, 3.038, -15.016], [3.917, 6.088, -15.021], [-1.132, 5.054, -15.013], [-1.817, 10.143, -14.989], [-6.556, 6.584, -14.965], [-0.786, 2.53, -14.954], [-4.385, 9.674, -14.96], [-3.668, 4.534, -14.926], [1.362, 5.568, -14.93], [-1.48, 7.612, -14.912], [-5.457, 8.129, -13.73], [2.448, 7.127, -13.719], [-3.298, 11.187, -13.664], [-2.581, 6.073, -13.632], [0.289, 4.036, -13.548], [-0.392, 9.126, -13.503], [0.683, 1.483, -12.734], [-2.94, 8.636, -12.666], [-5.088, 5.566, -12.621], [-2.224, 3.569, -12.623], [2.813, 4.55, -12.631], [-0.049, 6.535, -12.553], [-2.489, 6.25, -11.18], [2.517, 7.19, -11.114], [-5.524, 8.139, -11.099], [-3.322, 11.186, -11.004], [-1.89, 8.761, -10.091], [0.152, 4.846, -9.906], [-4.162, 4.578, -9.814], [-1.895, 3.226, -9.422], [2.693, 3.944, -9.092], [-4.43, 11.95, -7.822], [-6.603, 7.691, -7.678], [-2.195, 7.729, -7.62], [-0.048, 6.187, -7.593], [-4.386, 6.203, -7.579], [2.225, 7.596, -7.493], [-4.336, 4.599, -5.42], [-4.336, 10.731, -5.42], [0.0, 4.599, -5.42], [-2.168, 9.198, -5.42], [-6.504, 9.198, -5.42], [-2.168, 3.066, -5.42], [-2.168, 7.665, -3.252], [-6.504, 7.665, -3.252], [-2.168, 1.533, -3.252], [-4.336, 6.132, -3.252], [-4.336, 12.264, -3.252], [0.0, 6.132, -3.252], [-4.336, 4.599, -1.084], [-4.336, 10.731, -1.084], [0.0, 4.599, -1.084], [-2.168, 9.198, -1.084], [-6.504, 9.198, -1.084], [-2.168, 3.066, -1.084], [-2.168, 7.665, 1.084], [-6.504, 7.665, 1.084], [-2.168, 1.533, 1.084], [-4.336, 6.132, 1.084], [4.336, 6.132, 1.084], [0.0, 6.132, 1.084], [-4.336, 4.599, 3.252], [-4.336, 10.731, 3.252], [0.0, 4.599, 3.252], [-2.168, 9.198, 3.252], [-6.504, 9.198, 3.252], [-2.168, 3.066, 3.252], [-2.168, 7.665, 5.42], [-6.504, 7.665, 5.42], [-2.168, 1.533, 5.42], [-4.336, 6.132, 5.42], [4.336, 6.132, 5.42], [0.0, 6.132, 5.42], [-2.156, 9.252, 7.531], [-4.326, 4.603, 7.548], [-0.036, 4.506, 7.552], [-6.474, 9.252, 7.572], [-4.307, 10.796, 7.655], [-2.215, 2.984, 7.68], [-4.398, 6.315, 9.55], [-2.088, 7.606, 9.588], [-0.032, 5.907, 9.77], [0.08, 0.139, 9.822], [-6.477, 7.906, 9.84], [2.073, 7.542, 9.918], [-4.564, 4.846, 11.717], [-1.307, 8.528, 11.952], [-0.28, 4.718, 12.304], [-4.026, 11.757, 12.462], [-6.033, 8.663, 12.522], [1.448, 7.843, 12.574], [-3.31, 6.917, 12.756], [-0.07, 2.09, 14.079], [-2.875, 4.227, 14.102], [2.123, 5.137, 14.135], [-5.852, 6.13, 14.152], [-3.674, 9.263, 14.187], [-0.805, 7.134, 14.23], [1.763, 7.71, 15.06], [-1.118, 9.741, 15.07], [-6.219, 8.714, 15.076], [-0.393, 4.612, 15.18], [-4.044, 11.801, 15.207], [-3.337, 6.68, 15.222], [-1.504, 3.085, 16.448], [-7.295, 7.199, 16.461], [0.685, 6.171, 16.456], [-5.129, 10.253, 16.468], [-4.404, 5.125, 16.479], [-2.218, 8.226, 16.481], [0.315, 8.715, 16.502], [3.171, 6.695, 16.533], [-2.571, 10.753, 16.538], [1.045, 3.595, 16.542], [-4.788, 7.721, 16.551], [-1.856, 5.647, 16.571], [-3.677, 9.237, 17.824], [-0.766, 7.192, 17.816], [2.11, 5.146, 17.827], [-5.847, 6.169, 17.82], [-2.946, 4.105, 17.819], [-0.064, 2.08, 17.826], [-6.205, 8.722, 18.981], [-3.309, 6.676, 18.974], [-0.42, 4.632, 18.975], [-4.036, 11.789, 18.973], [-1.144, 9.742, 18.974], [1.749, 7.696, 18.979], [-3.675, 9.233, 20.145], [-0.779, 7.185, 20.142], [2.108, 5.144, 20.147], [-5.844, 6.165, 20.143], [-2.948, 4.118, 20.143], [-0.061, 2.076, 20.146], [-4.758, 7.698, 21.411], [-1.863, 5.651, 21.412], [1.024, 3.609, 21.416], [-2.59, 10.765, 21.415], [0.305, 8.718, 21.412], [3.194, 6.675, 21.418], [-5.119, 10.255, 21.515], [-2.226, 8.208, 21.505], [0.664, 6.164, 21.515], [-7.288, 7.186, 21.514], [-4.395, 5.142, 21.505], [-1.504, 3.098, 21.514], [-6.203, 8.719, 22.779], [-3.311, 6.675, 22.772], [-0.42, 4.63, 22.782], [-4.034, 11.786, 22.786], [-1.142, 9.74, 22.774], [1.748, 7.698, 22.783], [-0.061, 2.074, 23.959], [-5.839, 6.162, 23.937], [-2.953, 4.124, 23.942], [2.111, 5.143, 23.956], [-3.672, 9.231, 23.934], [-0.786, 7.187, 23.945], [-6.194, 8.7, 25.098], [-3.321, 6.684, 25.09], [-0.427, 4.635, 25.102], [-4.014, 11.781, 25.111], [-1.15, 9.744, 25.096], [1.733, 7.706, 25.103]]}, "structure_relaxed_in_r2scan": {"lattice_angstrom": [[4.336, 6.132, 0.0], [-8.672, 6.132, 0.0], [-1.095, 3.149, 41.394]], "species": ["Ni", "Ni", "Ni", "Ni", "Ni", "Ni", "Ni", "Ni", "Ni", "Ni", "Ni", "Ni", "Si", "Si", "Si", "Si", "Si", "Si", "Zr", "Zr", "Zr", "Zr", "Zr", "Zr", "Ga", "Sb", "Sb", "Sb", "Ga", "Sb", "Sb", "Ga", "Ga", "Ga", "Sb", "Sb", "Ga", "Ga", "Sb", "Sb", "Sb", "Sb", "Ga", "Ga", "Ga", "Sb", "Sb", "Sb", "Ga", "Ga", "Ga", "Sb", "Sb", "Sb", "Ga", "Ga", "Ga", "Sb", "Sb", "Sb", "Ga", "Ga", "Ga", "Sb", "Sb", "Sb", "Ga", "Ga", "Ga", "Sb", "Sb", "Sb", "Ga", "Ga", "Ga", "Ga", "Sb", "Sb", "Ga", "Sb", "Ga", "Ga", "Sb", "Ga", "Ga", "Sb", "Sb", "Sb", "Ga", "Sb", "Sb", "Ga", "Ga", "Ga", "Zr", "Zr", "Zr", "Zr", "Zr", "Zr", "Si", "Si", "Si", "Si", "Si", "Si", "Ni", "Ni", "Ni", "Ni", "Ni", "Ni", "Ni", "Ni", "Ni", "Ni", "Ni", "Ni", "Si", "Si", "Si", "Si", "Si", "Si", "Zr", "Zr", "Zr", "Zr", "Zr", "Zr", "Si", "Si", "Si", "Si", "Si", "Si", "Ni", "Ni", "Ni", "Ni", "Ni", "Ni", "Ni", "Ni", "Ni", "Ni", "Ni", "Ni", "Si", "Si", "Si", "Si", "Si", "Si", "Zr", "Zr", "Zr", "Zr", "Zr", "Zr", "Si", "Si", "Si", "Si", "Si", "Si"], "cartesian_positions_angstrom": [[-4.006, 7.086, -15.047], [1.002, 8.162, -15.034], [1.724, 3.043, -15.038], [3.927, 6.09, -15.034], [-1.114, 5.047, -15.022], [-1.801, 10.135, -15.003], [-6.55, 6.581, -14.965], [-0.774, 2.53, -14.946], [-4.378, 9.674, -14.963], [-3.654, 4.532, -14.924], [1.369, 5.566, -14.919], [-1.468, 7.61, -14.907], [-5.469, 8.139, -13.735], [2.458, 7.128, -13.724], [-3.28, 11.181, -13.679], [-2.568, 6.071, -13.642], [0.31, 4.024, -13.536], [-0.389, 9.127, -13.489], [0.684, 1.473, -12.728], [-2.962, 8.631, -12.692], [-5.074, 5.59, -12.636], [-2.213, 3.548, -12.623], [2.848, 4.547, -12.621], [-0.026, 6.531, -12.57], [-2.498, 6.236, -11.221], [2.522, 7.164, -11.088], [-5.515, 8.142, -11.069], [-3.266, 11.126, -11.007], [-1.912, 8.71, -10.094], [0.113, 4.866, -9.939], [-4.157, 4.55, -9.839], [-1.899, 3.221, -9.392], [2.652, 3.991, -9.107], [-4.451, 11.952, -7.819], [-6.617, 7.691, -7.689], [-2.22, 7.723, -7.612], [-0.071, 6.18, -7.597], [-4.395, 6.18, -7.593], [2.208, 7.59, -7.475], [-4.336, 4.599, -5.42], [-4.336, 10.731, -5.42], [0.0, 4.599, -5.42], [-2.168, 9.198, -5.42], [-6.504, 9.198, -5.42], [-2.168, 3.066, -5.42], [-2.168, 7.665, -3.252], [-6.504, 7.665, -3.252], [-2.168, 1.533, -3.252], [-4.336, 6.132, -3.252], [-4.336, 12.264, -3.252], [0.0, 6.132, -3.252], [-4.336, 4.599, -1.084], [-4.336, 10.731, -1.084], [0.0, 4.599, -1.084], [-2.168, 9.198, -1.084], [-6.504, 9.198, -1.084], [-2.168, 3.066, -1.084], [-2.168, 7.665, 1.084], [-6.504, 7.665, 1.084], [-2.168, 1.533, 1.084], [-4.336, 6.132, 1.084], [4.336, 6.132, 1.084], [0.0, 6.132, 1.084], [-4.336, 4.599, 3.252], [-4.336, 10.731, 3.252], [0.0, 4.599, 3.252], [-2.168, 9.198, 3.252], [-6.504, 9.198, 3.252], [-2.168, 3.066, 3.252], [-2.168, 7.665, 5.42], [-6.504, 7.665, 5.42], [-2.168, 1.533, 5.42], [-4.336, 6.132, 5.42], [4.336, 6.132, 5.42], [0.0, 6.132, 5.42], [-2.16, 9.25, 7.521], [-4.328, 4.595, 7.546], [-0.033, 4.482, 7.539], [-6.464, 9.241, 7.577], [-4.306, 10.805, 7.658], [-2.224, 2.972, 7.674], [-4.397, 6.254, 9.583], [-2.1, 7.561, 9.535], [-0.049, 5.841, 9.774], [0.088, 0.148, 9.828], [-6.454, 7.902, 9.872], [2.054, 7.504, 9.895], [-4.527, 4.74, 11.746], [-1.423, 8.456, 11.896], [-0.265, 4.708, 12.372], [-4.051, 11.747, 12.472], [-6.021, 8.654, 12.528], [1.266, 8.086, 12.421], [-3.376, 6.941, 12.771], [-0.048, 2.094, 14.09], [-2.85, 4.26, 14.152], [2.129, 5.144, 14.167], [-5.841, 6.136, 14.15], [-3.678, 9.274, 14.2], [-0.804, 7.136, 14.235], [1.765, 7.726, 15.016], [-1.118, 9.744, 15.059], [-6.209, 8.72, 15.104], [-0.38, 4.618, 15.196], [-4.021, 11.807, 15.207], [-3.332, 6.706, 15.224], [-1.502, 3.083, 16.434], [-7.288, 7.205, 16.45], [0.696, 6.188, 16.44], [-5.119, 10.266, 16.458], [-4.399, 5.134, 16.46], [-2.208, 8.243, 16.467], [0.325, 8.724, 16.492], [3.175, 6.702, 16.517], [-2.561, 10.759, 16.543], [1.055, 3.601, 16.558], [-4.788, 7.731, 16.566], [-1.848, 5.653, 16.566], [-3.67, 9.246, 17.815], [-0.758, 7.204, 17.796], [2.118, 5.16, 17.81], [-5.842, 6.172, 17.809], [-2.943, 4.112, 17.801], [-0.062, 2.081, 17.806], [-6.198, 8.726, 18.993], [-3.302, 6.68, 18.966], [-0.415, 4.636, 18.967], [-4.027, 11.793, 18.97], [-1.136, 9.747, 18.969], [1.75, 7.703, 18.981], [-3.666, 9.236, 20.143], [-0.776, 7.192, 20.132], [2.115, 5.152, 20.143], [-5.838, 6.168, 20.141], [-2.942, 4.122, 20.135], [-0.057, 2.08, 20.141], [-4.755, 7.703, 21.396], [-1.86, 5.657, 21.387], [1.027, 3.618, 21.39], [-2.586, 10.767, 21.396], [0.31, 8.724, 21.394], [3.198, 6.68, 21.398], [-5.114, 10.256, 21.521], [-2.22, 8.212, 21.509], [0.666, 6.174, 21.516], [-7.284, 7.189, 21.52], [-4.389, 5.145, 21.508], [-1.499, 3.104, 21.518], [-6.204, 8.726, 22.767], [-3.304, 6.678, 22.761], [-0.418, 4.636, 22.768], [-4.032, 11.787, 22.777], [-1.138, 9.744, 22.766], [1.754, 7.705, 22.77], [-0.053, 2.071, 23.947], [-5.835, 6.167, 23.926], [-2.951, 4.128, 23.93], [2.111, 5.145, 23.94], [-3.666, 9.228, 23.934], [-0.78, 7.188, 23.937], [-6.19, 8.704, 25.1], [-3.313, 6.684, 25.089], [-0.424, 4.637, 25.099], [-4.012, 11.779, 25.118], [-1.143, 9.745, 25.098], [1.738, 7.713, 25.101]]}}], "notes_on_the_results": {"notes": ["the search could add or remove atoms at the chemical potentials given, as if from a reservoir, and the interface energy includes what that gained; had the two crystals been their only source, with pure elements left over, the same cells would give 2.47 J/m², or less if those elements reacted in turn", "the calculated gap is 0.2 to 0.4 eV narrower than the measured one"]}, "run_times": ["structure search with the learned potential PET-MAD, 3 runs (108 to 166 atoms): 414 to 857 s each on 16 vCPUs (AMD EPYC, Intel Xeon).", "r²SCAN relaxation in our DFT code, 2 runs (140 to 166 atoms): 217 to 604 s each on 16 vCPUs (AMD EPYC, Intel Xeon).", "r²SCAN single point in our DFT code (140 atoms): 718 s on 60 vCPUs (Intel Xeon).", "r²SCAN single point in our DFT code (166 atoms): 169 s on 60 vCPUs (AMD EPYC)."]}